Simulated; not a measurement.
{"formula": "BaAu2AlGe", "space_group": "P4/nmm", "property": "orbital make-up of the electronic states", "method": {"name": "r²SCAN, with Löwdin's projections of the states", "program": "our DFT code", "known_error": "In our tests on 61 crystals, our DFT code and VASP agreed within 0.05 eV on a centre and 1 point on a share nine times in ten, but another choice of orbitals often changes a share by 10 to 60% of itself, and typically moves a centre by 0.1 eV, or by 0.3 for an early metal's d and 0.7 for a metal's p."}, "notes": ["Our DFT code projects the states on free atoms' orbitals, made orthogonal by Löwdin's method, and our own script averages over energy, so counts and shares are approximate.", "A shell's centre is the mean energy of the middle 80% of its filled states, over all its element's atoms, and its marks are the means around their 10% and 90% points. Its count includes its share of the bonds, so a formally empty shell has one too.", "Energies are from the Fermi level, and states are counted down to −12 eV, or −17 for Ba 5p, Al 3p, Ge 4s and Ge 4p. A shell may have gaps between its marks, so its centre is a mean and needn't be a level. Weight in a distant band can pull a mark far out, and the centre too.", "Densities of states are of both spins, and are converged to about 5%, except beside narrow peaks and in dips. Those at the Fermi level are averaged over about 0.1 eV, so beside a steep edge they take in its tail.", "The rest of the states lies in shells that aren't named, such as most elements' outer s, or in no orbital, as between the atoms. Most metals' empty p shells aren't projected on, so their neighbours' counts and shares take in part of that weight.", "The empty d shell of Ba is projected on for the shares, and not for the counts.", "The d shell of Ba is wide enough to take in part of the neighbours' states, so its weight at the Fermi level can be too high.", "These states are calculated without spin–orbit coupling, which would split Au 5d and Ba 5p."], "structure": {"origin_choice": 2, "cell": {"a": 4.579, "c": 10.793}, "sites": [["Ba", "2c", 0.25, 0.25, 0.2422], ["Au", "2a", 0.75, 0.25, 0], ["Au", "2c", 0.25, 0.25, 0.6189], ["Al", "2b", 0.75, 0.25, 0.5], ["Ge", "2c", 0.25, 0.25, 0.8693]], "relaxed_in": "r²SCAN", "starting_structure": "a calculated one from the Open Quantum Materials Database"}, "values": {"filled_shells": {"Ba 5p": {"electrons_per_atom": 6.0, "centre_eV": -13.27, "lower_mark_eV": -13.4, "upper_mark_eV": -12.0}, "Au 5d": {"electrons_per_atom": 9.6, "centre_eV": -4.97, "lower_mark_eV": -5.9, "upper_mark_eV": -3.5}, "Al 3p": {"electrons_per_atom": 2.4, "centre_eV": -2.96, "lower_mark_eV": -7.3, "upper_mark_eV": -0.3}, "Ge 4s": {"electrons_per_atom": 1.7, "centre_eV": -8.29, "lower_mark_eV": -10.0, "upper_mark_eV": -2.4}, "Ge 4p": {"electrons_per_atom": 3.3, "centre_eV": -2.79, "lower_mark_eV": -6.2, "upper_mark_eV": -0.3}}, "states_at_the_fermi_level_per_eV_per_atom": 0.44, "mean_states_per_eV_per_atom_in_ranges_from_the_fermi_level": {"−1.5 to 0 eV": 0.48, "−0.3 to 0 eV": 0.51, "0 to 0.3 eV": 0.4, "0 to 1.5 eV": 0.33}, "shares_at_the_fermi_level_percent": {"Ge 4p": 28, "Ba 5d": 25, "Al 3p": 24, "Au 5d": 10, "Ge 4s": 2, "the rest": 12}, "states_at_the_fermi_level_per_eV_per_atom_of_its_element": {"Ba 5d": 0.54, "Au 5d": 0.11, "Al 3p": 0.52, "Ge 4s": 0.035, "Ge 4p": 0.62}}, "ground_state": {"method": "r²SCAN", "program": "our DFT code", "energy_above_hull_meV_per_atom": 62, "magnetic_order": "none"}, "notes_on_the_results": {"notes": ["Within 1.5 eV of the Fermi level the density of states, per eV and atom and averaged over about 0.1 eV, is highest (0.71) at −0.45 eV. It stays above half of that from −1.08 to +0.38 eV. Within 1.5 eV of the Fermi level it is lowest (0.22) at the upper end of that range."]}, "run_times": {"this_property": ["Our DFT code, r²SCAN single point with density of states, 2 runs (10 atoms, 256 k-points, 1,176-point k-mesh for the density of states): 17 to 19 s each on 16 vCPUs (AMD EPYC).", "Of these, the runs added for the analysis of the shells (methods run: r²SCAN) used 4.5 vCPU-minutes.", "Of these, the runs added for the analysis of the Fermi level (methods run: r²SCAN) used 5.1 vCPU-minutes.", "A calculation may also rest on runs that weren't added for it."]}}